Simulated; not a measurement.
{"formula": "Sr3Ag2Au", "space_group": "Cmmm", "property": "optical response and colour of a metal", "method": {"name": "r²SCAN", "program": "dft", "known_error": "In our tests on 21 metals, its reflectance near 633 nm missed the measured one by 4 percentage points in the median, but by 19 to 28 in copper, TiN and AuAl₂, and in an earlier test by 38 in VN."}, "notes": ["The spectrum is that of independent particles, without local fields or spin–orbit coupling. The free electrons' damping isn't calculated, but taken as 0.1 eV. The transitions between bands are smeared by 0.1 eV, and their lifetimes, which would smooth peaks and dips, are left out.", "A reflectance is a flat surface's at normal incidence, and the colour is that of its mirror reflection in daylight. They and ε are means over polarisations. The film is free-standing and has that mean ε, and the sunlight is AM1.5G. The sphere is far smaller than the wavelength, and a value for a range is a mean over photon energy. The dip is the lowest clear local minimum from 390 to 750 nm, and its place is only rough.", "r²SCAN puts the filled d bands of Ag too high, so any transitions from them begin too low, in a true metal by some tenths of an eV.", "The lowest plasmon is taken as the first energy at which ε₁ rises through zero with an ε₂ under 2, or under 5 if that zero is sharp. The strongest peak of energy loss can lie far higher. Over 8 eV ε₁ often grazes zero, so the plasmon can be many eV wide, and another zero could have counted. Its energy hasn't been tested against measurement."], "structure": {"cell": {"a": 5.454, "b": 16.394, "c": 3.869}, "sites": [["Sr", "2a", 0, 0, 0], ["Sr", "4i", 0, 0.3385, 0], ["Ag", "4j", 0, 0.1726, 0.5], ["Au", "2c", 0.5, 0, 0.5]], "relaxed_in": "r²SCAN", "starting_structure": "a calculated one from the Alexandria database"}, "values": {"unscreened_plasma_energy_of_free_electrons_eV": 5.41, "least_unscreened_plasma_energy_over_polarisations_eV": 5.27, "polarisation_of_plasmon_and_onset": "none, as they are those of the mean ε", "lowest_plasmon_eV": 9.8, "interband_onset_eV": null, "reflectance_percent": {"450 nm": 51, "550 nm": 41, "633 nm": 40, "650 nm": 40}, "permittivity_at_633_nm": {"ε1": -0.5, "ε2": 7.8}, "dip_in_reflectance": {"wavelength_nm": 660, "reflectance_percent": 39}, "interband_ε2": {"0.5 eV": 13, "0.75 eV": 3.6, "1 eV": 2.8, "1.25 eV": 3.2, "1.5 eV": 4.2, "2 eV": 7.7, "3 eV": 5.2, "5 eV": 4.4}, "plasmonic_quality_−ε1/ε2_at_633_nm": 0.06, "colour_CIELAB": {"L*": 71, "a*": 1, "b*": -9, "C*": 9}, "sunlight_absorbed_by_an_opaque_piece_percent": 39, "daylight_through_a_10_nm_film_percent": 44, "width_of_hyperbolic_range_eV": 0.0, "absorption_of_a_small_sphere_in_water_um2_per_um3": {"400 to 700 nm": 33, "700 to 1350 nm": 15}, "mean_interband_ε2_from_800_to_2500_nm": 4.2}, "ground_state": {"method": "r²SCAN", "program": "dft", "energy_above_hull_meV_per_atom": 61, "magnetic_order": "none"}, "notes_on_the_results": {"notes": ["The free electrons' plasma energy is 5.41 eV (5.6 along a, 5.3 along b and 5.4 along c). The mean ε₁ first rises through zero at 4.15 eV, but with an ε₂ of 2.5 that is too damped to count as a plasmon. With such a loss a zero counts only if its width is under a fifth of its energy, and this one's width is 1.03 eV. The lowest zero that is sharp, or has little loss, is the plasmon at 9.80 eV. By axis, the lowest plasmons are: 4.12 eV (a zero at 1.84 eV is too damped) along a, none under 8 eV (a zero at 4.13 eV is too damped) along b and none under 8 eV (a zero at 4.24 eV is too damped) along c.", "Up to 8 eV, the mean ε₂ of the transitions between bands has local peaks of 9.4 at 2.4 eV and 4.4 at 5.0 eV. It is already over 1 at 0.3 eV, the lowest energy that is looked at, so no onset is given. A clear window, in which it stays under 1 just above the plasmon, is looked for only where the plasmon lies under 5 eV.", "At 633 nm, by axis, ε is 0.60 + 8.1i along a, −0.76 + 7.5i along b and −1.3 + 7.9i along c. Depending on the polarisation, it reflects 37% along a, 40% along b and 42% along c, a contrast of 5 points.", "Between 0.5 and 5 eV, a small sphere of it in water absorbs with its most prominent peak at 3.84 eV, where its cross-section for each volume is 85 μm² per μm³ and ε is −1.4 + 2.9i for the polarisation that absorbs most. The sphere's plasmon needs ε₁ near −3.5 and a small ε₂.", "From 1.85 eV to 2.19 eV, ε₁ is negative for one polarisation and positive for another, and that is the widest of several such stretches. But to count as hyperbolic it has to be larger in size than ε₂ in both, and no such range is 0.05 eV wide. Within that stretch it comes nearest at 1.92 eV, where ε is 0.65 + 7.5i along a, −0.97 + 7.4i along b and −1.5 + 7.9i along c."]}, "run_times": {"this_property": ["r²SCAN single point with independent-particle optics (6 atoms, 336 k-points, 168-point k-mesh for the optics, 109 bands, k·p interpolation between the k-points): 77 s on 4 vCPUs (AMD EPYC)."]}}